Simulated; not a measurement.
{"formula": "ZrSe2Br2", "space_group": "C2/m", "property": "spin–orbit splittings at the band edges", "method": {"name": "r²SCAN with spin–orbit coupling", "program": "dft", "known_error": "In our tests on 11 semiconductors with no atom heavier than tellurium, r²SCAN's split-off energies were typically 5% under the measured ones (in Carrier and Wei, arXiv:cond-mat/0403409), while its gaps are usually too narrow, and its spin splittings have had only one test against measurement (Sakano et al., arXiv:1205.3005)."}, "notes": ["The bands, and so the gap, were made self-consistent with spin–orbit coupling, with no atom moved.", "The crystal has an inversion, which with time reversal keeps every level twofold, so no band's spins are split.", "Coordinates of k are in the reciprocal axes of the conventional cell.", "The remaining notes are on the crystal's structure and ground state.", "The gap in r²SCAN+rVV10 is typically 20 to 30% too narrow, by our tests."], "values": {"r²SCAN_gap_without_the_coupling_eV": 1.37, "r²SCAN_gap_with_the_coupling_eV": 1.34, "valence_top_at": "near k = (0.37, 0.02, −0.41)", "conduction_bottom_at": "near k = (0.52, 0, −0.55)", "valence_spin_splitting_meV": 0, "valence_spin_splitting_coefficient_α_eV_Å": 0, "conduction_spin_splitting_meV": 0, "conduction_spin_splitting_coefficient_α_eV_Å": 0}, "structure": {"cell": {"a": 6.765, "b": 12.475, "c": 7.015, "beta": 111.69}, "sites": [["Zr", "4g", 0, 0.1412, 0], ["Se", "4i", 0.1367, 0, 0.329], ["Se", "4i", 0.3339, 0, 0.1184], ["Br", "8j", 0.2279, 0.2114, 0.7569]], "relaxed_in": "r²SCAN+rVV10", "starting_structure": "a calculated one, made by putting other elements into a structure from the Materials Project or the Crystallography Open Database and relaxing it with the learned potential PET-OMat"}, "ground_state": {"method": "r²SCAN+rVV10", "program": "dft", "energy_above_hull_meV_per_atom": 0, "magnetic_order": "none"}, "notes_on_the_results": {"notes": ["Without the coupling, neither edge is a threefold level that lies clear of the other bands, so no split-off energy is given."]}, "run_times": {"this_property": ["r²SCAN single point, 2 runs (10 atoms): 8 s (36 k-points) and 15 s (180 k-points) on 4 vCPUs (AMD EPYC).", "r²SCAN single point with band energies, 3 runs (10 atoms, 36 k-points): from 11 s (bands at 28 k-points) to 18 s (bands at 70 k-points) on 4 vCPUs (AMD EPYC), summing to 41 s.", "r²SCAN+SOC single point with band energies (10 atoms, 36 k-points, with a search for the band edges over many further k-points): 15 s on 16 vCPUs (AMD EPYC).", "Together these used 8.3 vCPU-minutes."]}}